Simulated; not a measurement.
{"formula": "Cu2V3Sb(PO4)6", "space_group": "P1", "property": "Mössbauer parameters", "of": {"nucleus": "121Sb"}, "method": {"name": "r²SCAN", "program": "dft", "known_error": "In our tests its isomer shifts missed 16 measured ones by 0.5 mm/s on average, and its quadrupole couplings missed 83 measured ones of various elements, three of them Sb's, by 10% in the median."}, "notes": ["The parameters are for atoms at rest. Velocities are for the γ ray of 37.13 keV. They are calculated without the U, on the structure and in the magnetic order that r²SCAN+U gave. The coupling is eQVzz, for the ground level's tabulated quadrupole moment Q of −543 mb (Stone, IAEA, INDC(NDS)-0833, 2021).", "The hyperfine field rests on the calculated magnetic order, leaves out its orbital and dipolar parts, and isn't given as a value. At Sb in Pd₂MnSb it was 15% too large (Phys. Rev. C 13, OSTI 7362589).", "The isomer shift is against InSb, from the density at the nucleus by a straight line that is fitted to the measured shifts of 16 sites. In our tests that line put InSb itself at +0.47 mm/s, and not at zero. How well it ranks similar crystals hasn't been tested.", "Spin–orbit coupling is left out, which can move the gradients at and beside Sb. In our tests it moved some heavy elements' by next to nothing, and Bi's in Bi₂Se₃ by over half.", "The gradients are those of the magnetic state, whose order, uneven filling of the orbitals or slight distortion can give a site a gradient or an asymmetry that the structure's symmetry forbids.", "Where the asymmetry is near 1, the signs and Vzz's axis say little.", "The remaining notes are on the crystal's structure and ground state.", "r²SCAN binds monovalent Cu in oxides too weakly against divalent Cu and the metal, by about 0.1 eV for each Cu atom in our test against measurement. So it makes Cu₂O unstable against CuO and Cu, though the real one is stable.", "r²SCAN+U can choose the wrong magnetic order, or give one to a crystal that really has none.", "With a U, an order of the d orbitals can distort a crystal far more than it really does."], "caution": "The crystal's structure or ground state is in some doubt; see the notes after the results.", "values": {"sites": {"Sb": {"isomer_shift_mm_per_s": 10.14, "quadrupole_coupling_mm_per_s": -1.16, "Vzz_1e21_V_per_m2": 2.65, "asymmetry": 0.81, "Vzz_axis": "at 66° to its shortest bond (to O)", "contact_hyperfine_field_T": null}}}, "structure": {"cell": {"a": 8.495, "b": 8.517, "c": 8.589, "alpha": 90.34, "beta": 119.53, "gamma": 119.2}, "sites": [["Cu", "1a", 0, 0, 0], ["Cu", "1a", 0.1456, 0.3887, 0.6903], ["V", "1a", 0.2846, 0.4322, 0.1446], ["V", "1a", 0.6942, 0.0727, 0.3612], ["V", "1a", 0.7071, 0.573, 0.8684], ["Sb", "1a", 0.2698, 0.9146, 0.6322], ["P", "1a", 0.203, 0.764, 0.2432], ["P", "1a", 0.2046, 0.2507, 0.4649], ["P", "1a", 0.4921, 0.2508, 0.0421], ["P", "1a", 0.4937, 0.7514, 0.9611], ["P", "1a", 0.777, 0.7517, 0.5371], ["P", "1a", 0.7853, 0.2382, 0.7685], ["O", "1a", 0.0031, 0.2406, 0.4315], ["O", "1a", 0.0284, 0.7787, 0.0741], ["O", "1a", 0.1562, 0.738, 0.3994], ["O", "1a", 0.1831, 0.0623, 0.4819], ["O", "1a", 0.1987, 0.593, 0.1857], ["O", "1a", 0.2254, 0.2784, 0.3031], ["O", "1a", 0.298, 0.2285, 0.041], ["O", "1a", 0.329, 0.7444, 0.7617], ["O", "1a", 0.3395, 0.5471, 0.9532], ["O", "1a", 0.3827, 0.0845, 0.8689], ["O", "1a", 0.3841, 0.4122, 0.6567], ["O", "1a", 0.4214, 0.9527, 0.3273], ["O", "1a", 0.5664, 0.045, 0.6898], ["O", "1a", 0.5733, 0.9001, 0.1224], ["O", "1a", 0.5846, 0.5886, 0.3536], ["O", "1a", 0.6275, 0.4417, 0.028], ["O", "1a", 0.6403, 0.235, 0.2254], ["O", "1a", 0.6841, 0.7743, 0.961], ["O", "1a", 0.764, 0.7265, 0.7073], ["O", "1a", 0.774, 0.4018, 0.8136], ["O", "1a", 0.8025, 0.9386, 0.5146], ["O", "1a", 0.8419, 0.2616, 0.6201], ["O", "1a", 0.9591, 0.2258, 0.9411], ["O", "1a", 0.9827, 0.7581, 0.5853]], "relaxed_in": "r²SCAN+U (U = 1 eV on V)", "starting_structure": "a calculated one from the Materials Project"}, "ground_state": {"method": "r²SCAN+U", "program": "dft", "energy_above_hull_meV_per_atom": 27, "magnetic_order": "ferrimagnetic", "kind_of_order_is_decided_in_this_method": false}, "notes_on_the_results": {"notes": ["At Sb the calculation gives a contact hyperfine field of +4.7 T, counted as positive along the crystal's net spin moment.", "By Löwdin's projections, Sb's valence shell holds 0.90 s and 1.66 p electrons, of which the p orbital along the axis of Vzz holds 0.55 electrons, and the two across it 0.56 each on average. These counts move charge from anions to cations, so they compare only between sites with like neighbours, and to about 0.03 electron. In our tests an imbalance of under 0.2 electron followed the gradient poorly. In a few test crystals an s electron was worth about −19 mm/s of shift, and a p electron +1.", "The remaining notes are on the crystal's structure and ground state.", "The crystal's relaxation moved far from the starting structure.", "The crystal's relaxation began in space group R3 with 36 atoms in the primitive cell, and didn't keep that symmetry.", "The magnetic order is undecided, since the lowest states are too close to rank with confidence.", "The electrons with a U may settle in several states, and this is the lowest that a search found in this cell.", "The ground state's Fermi level lies about 0.3 eV below a gap of about 0.8 eV, with 2 holes between them for every 36 atoms.", "The crystal comes out as a metal with its U, which suits insulators: a U favours moments, and an order of charges or orbitals that would open a gap can be missed."]}, "run_times": {"this_property": ["r²SCAN single point, 3 runs (36 atoms, spin-polarised): from 92 s (3×3×3 k-mesh) to 9.7 min (6×6×6 k-mesh) on 16 vCPUs (AMD EPYC), summing to 21 min.", "r²SCAN single point with electric field gradients, 2 runs (36 atoms, spin-polarised): 5.2 min (5×5×5 k-mesh) and 7.0 min (6×6×6 k-mesh) on 16 vCPUs (AMD EPYC).", "Together these used 8.8 vCPU-hours."]}}